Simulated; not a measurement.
{"material": "amorphous SiO₂/largely crystalline HfO₂ with an oxide layer of 75% La and 25% Ga", "family": "dipole layers between amorphous silica and largely crystalline hafnia", "design": {"dopant": "La", "codopant": "Ga", "share": 25}, "added_cations_1e14_per_cm2": {"Ga": 1.81, "La": 5.44}, "method": "Learned potentials made this structure. NEP89 quenched the two films, and PET-MAD relaxed them, and then, with every mass set to 25 u, melted the middle of the stack at 5000 K, held it at 3200 K for 4.5 ps, cooled it to 1400 K in 9 ps and then to 100 K, and relaxed it. r²SCAN at 500 eV (PAW, Γ point, dipole correction) then relaxed it for up to 12 steps, towards 0.12 eV/Å. Atoms tagged 0 stayed where the potentials put them, and those tagged 2 moved as one body. The undoped stacks' and crystalline oxides' values were calculated beforehand in the DFT code, with the same PAW files. A threshold shift is the vacuum step of a blank, which is the same stack with a layer of HfO₂, less this stack's.", "check_against_measurements": "This method missed its check: for six elements, differences between mean shifts were 0.32 V off, where 0.25 was allowed and predicting no change gives 0.44. That supports a large change's direction, and not its size. The other quantities are unchecked. No measured shift was compared for Ga.", "limits": "There is no silicon channel, gate metal or fixed charge, and the layer was put at the interface by hand. The potentials have no explicit long-range electrostatics. PET-MAD's energies favour large dipoles more than r²SCAN's do, so it probably exaggerates differences between layers. The slab's free faces can set its gap. The melt's height is fixed by an assumed volume for each oxide, which the added thickness mostly repeats.", "note": "This is one small glass. Its step scatters from glass to glass by 0.6 to 1.2 V, depending on the layer, so only the mean of many is a prediction. A state's shares are as the DFT code divides it among the atoms, and another division would give other shares.", "zero_of_the_shifts": "The blank only adds HfO₂ to HfO₂, which should shift nothing, yet its vacuum step lies 0.26 ± 0.05 V from that of the stack with no layer, for an unknown cause. So the zero of these shifts is unsure by about that much, and those from the blank were mostly more negative than the measured ones.", "threshold_shift_of_all_cells_V": {"mean": -0.557, "standard_error": 0.062, "cells": 128, "mean_from_the_stack_with_no_layer": -0.292}, "r2SCAN": {"vacuum_step_hafnia_less_silica_eV": -2.149, "slab_gap_eV": 3.985, "highest_filled_state_shares": {"O": 0.96, "Si": 0.03, "Hf": 0.0, "La": 0.01, "Ga": 0.0}, "lowest_empty_state_shares": {"O": 0.46, "Si": 0.0, "Hf": 0.44, "La": 0.07, "Ga": 0.03}, "threshold_shift_V": 0.784, "largest_force_left_eV_per_angstrom": 0.118, "dopants": {"Ga": {"effective_coordination_number": 3.83, "oxygen_bond_angstrom": 1.84, "share_of_its_oxygens_on_Si": 0.38, "share_of_its_oxygens_on_Hf": 0.38}, "La": {"effective_coordination_number": 4.95, "oxygen_bond_angstrom": 2.365, "share_of_its_oxygens_on_Si": 0.39, "share_of_its_oxygens_on_Hf": 0.57}}, "Si_O_Si_bridges": 43, "oxygens_on_one_Si": 10, "O_O_bonds": 0}, "structure_from_the_learned_potentials": {"cell_angstrom": [10.5, 10.5, 30.0], "elements": "O O O O O Si Si O Si Si Si Si O O O O O O Si O O O Si O Si Si O Si Si O O O O O O Si O O O O Si O O O O Si Si Si O O O Si Si Si O O O O O O O Si O O O Si O O Si Si O O Hf O O O Hf Hf O O O O Hf O O Hf O O Hf O Hf O O O Hf O O O O O Hf Hf O O O O O O O Hf O O O O O O O Hf Hf Hf Hf O O O O O Hf O O Hf Hf O O Hf Hf O O Hf Hf O Hf Hf O O La O La La La O La O O O Ga O O La O O O O Ga O", "tags": "00011101110100101100001110110011101000110001010010101100001001111000111112211211212111211122221112222112222221121112112221112222221211211211122111111111111111111111", "positions_angstrom": [[0.65, 7.372, 8.953], [7.923, 1.244, 9.182], [8.606, 9.774, 6.169], [7.363, 6.043, 14.352], [3.194, 9.565, 10.269], [8.056, 6.66, 10.272], [7.054, 9.508, 6.611], [7.007, 6.869, 11.467], [8.123, 2.815, 9.574], [5.778, 3.619, 11.648], [3.577, 5.791, 7.544], [4.41, 8.19, 13.58], [9.646, 9.429, 8.476], [1.666, 3.479, 5.617], [9.088, 7.872, 10.477], [0.365, 2.667, 7.715], [2.254, 1.003, 11.73], [2.477, 5.876, 11.563], [6.63, 6.561, 7.347], [2.725, 1.775, 7.238], [2.504, 6.864, 6.945], [7.392, 6.573, 8.791], [2.994, 2.476, 11.906], [0.619, 4.832, 9.964], [9.533, 3.389, 15.891], [6.426, 0.661, 8.919], [5.608, 0.079, 10.246], [9.983, 4.358, 10.999], [10.016, 9.482, 6.908], [9.395, 3.806, 5.844], [9.446, 2.887, 10.505], [8.689, 5.236, 10.589], [8.399, 3.594, 14.771], [0.58, 0.2, 6.725], [10.109, 1.84, 15.952], [1.262, 1.297, 7.728], [8.175, 3.65, 8.157], [7.003, 2.709, 5.918], [4.63, 2.481, 11.86], [5.161, 5.024, 11.055], [0.353, 3.848, 6.568], [1.536, 0.612, 9.157], [5.041, 6.431, 7.635], [4.63, 9.388, 12.482], [3.737, 4.37, 6.798], [5.433, 6.579, 11.426], [5.783, 1.675, 6.227], [3.136, 2.977, 6.233], [6.806, 3.115, 10.509], [4.432, 2.27, 5.5], [0.911, 6.974, 15.854], [7.929, 3.869, 6.57], [2.188, 4.934, 10.3], [1.885, 10.432, 10.545], [6.676, 9.743, 8.184], [6.801, 7.912, 6.442], [5.627, 1.62, 7.861], [6.175, 0.134, 5.785], [4.937, 7.788, 10.445], [0.434, 5.36, 7.185], [0.163, 8.031, 6.492], [10.295, 8.551, 9.68], [0.635, 9.414, 10.787], [6.416, 3.882, 13.126], [4.874, 6.78, 12.932], [0.928, 6.899, 7.398], [2.892, 5.455, 8.975], [7.207, 5.324, 6.46], [4.675, 9.358, 10.828], [7.044, 4.493, 14.499], [2.574, 3.381, 10.649], [10.474, 4.514, 12.511], [6.815, 7.668, 19.015], [1.517, 0.108, 22.487], [10.261, 8.213, 24.497], [4.989, 6.43, 18.963], [4.858, 5.585, 16.962], [3.264, 1.525, 22.971], [10.306, 6.558, 20.878], [1.72, 1.111, 18.772], [6.766, 0.155, 24.442], [10.284, 1.219, 20.818], [10.262, 6.773, 22.974], [6.381, 7.037, 16.984], [8.288, 8.722, 15.272], [10.227, 7.801, 19.28], [5.013, 7.888, 22.684], [3.284, 1.276, 20.791], [1.54, 10.376, 20.383], [4.989, 1.189, 18.81], [5.014, 9.361, 24.072], [8.525, 5.359, 22.488], [3.264, 0.156, 24.444], [8.51, 7.885, 22.686], [3.311, 2.416, 18.912], [10.196, 9.254, 20.61], [2.888, 7.851, 14.048], [6.76, 8.214, 24.5], [5.013, 2.639, 22.68], [6.765, 5.404, 24.443], [5.014, 4.111, 24.071], [1.576, 5.05, 20.376], [1.769, 3.9, 18.452], [10.266, 5.404, 24.447], [3.264, 5.406, 24.445], [3.264, 8.215, 24.498], [8.525, 0.108, 22.488], [1.516, 5.358, 22.488], [10.266, 0.153, 24.445], [1.601, 5.448, 16.947], [3.514, 1.958, 16.847], [8.514, 2.636, 22.685], [3.15, 6.501, 20.774], [6.797, 9.164, 20.418], [10.23, 4.098, 20.358], [1.513, 7.886, 22.687], [8.429, 1.09, 18.698], [3.245, 7.809, 19.183], [3.262, 6.776, 22.973], [6.761, 6.775, 22.974], [1.514, 9.361, 24.073], [2.428, 10.01, 15.833], [6.752, 6.486, 20.806], [6.08, 4.336, 15.856], [5.018, 0.112, 22.487], [10.266, 2.964, 24.495], [8.514, 9.36, 24.073], [6.762, 2.965, 24.496], [1.517, 2.636, 22.683], [1.516, 4.11, 24.072], [8.432, 10.454, 20.361], [3.266, 2.964, 24.497], [4.977, 8.975, 18.691], [5.105, 4.975, 20.358], [6.763, 1.526, 22.972], [4.764, 4.049, 18.336], [6.701, 0.819, 16.42], [8.517, 4.11, 24.072], [5.095, 10.426, 20.389], [6.766, 1.153, 20.898], [8.504, 5.162, 20.444], [10.265, 1.523, 22.971], [5.015, 5.361, 22.486], [3.332, 3.926, 20.482], [4.715, 10.29, 16.691], [8.575, 8.905, 18.575], [6.712, 2.649, 17.829], [8.758, 10.32, 16.532], [1.97, 1.815, 15.315], [8.566, 6.433, 18.918], [1.746, 5.434, 13.556], [1.474, 8.872, 18.839], [2.536, 3.024, 13.371], [6.893, 4.017, 20.022], [6.977, 7.546, 15.252], [1.336, 6.376, 18.803], [3.305, 9.258, 20.596], [10.322, 2.421, 18.791], [3.198, 4.951, 15.931], [3.303, 7.226, 17.112], [8.875, 3.7, 17.343], [5.332, 8.5, 14.887], [2.253, 8.21, 15.745], [0.465, 4.204, 15.739]]}, "structure_after_r2SCAN": {"cell_angstrom": [10.5, 10.5, 30.0], "elements": "O O O O O Si Si O Si Si Si Si O O O O O O Si O O O Si O Si Si O Si Si O O O O O O Si O O O O Si O O O O Si Si Si O O O Si Si Si O O O O O O O Si O O O Si O O Si Si O O Hf O O O Hf Hf O O O O Hf O O Hf O O Hf O Hf O O O Hf O O O O O Hf Hf O O O O O O O Hf O O O O O O O Hf Hf Hf Hf O O O O O Hf O O Hf Hf O O Hf Hf O O Hf Hf O Hf Hf O O La O La La La O La O O O Ga O O La O O O O Ga O", "tags": "00011101110100101100001110110011101000110001010010101100001001111000111112211211212111211122221112222112222221121112112221112222221211211211122111111111111111111111", "positions_angstrom": [[0.65, 7.372, 8.953], [7.923, 1.244, 9.182], [8.606, 9.774, 6.169], [7.346, 6.168, 14.232], [3.175, 9.58, 10.219], [8.033, 6.678, 10.275], [7.054, 9.508, 6.611], [6.961, 6.932, 11.444], [8.099, 2.815, 9.559], [5.736, 3.668, 11.572], [3.577, 5.791, 7.544], [4.336, 8.237, 13.502], [9.646, 9.429, 8.476], [1.666, 3.479, 5.617], [9.098, 7.862, 10.488], [0.365, 2.667, 7.715], [2.25, 1.02, 11.72], [2.436, 5.879, 11.514], [6.63, 6.561, 7.347], [2.725, 1.775, 7.238], [2.504, 6.864, 6.945], [7.392, 6.573, 8.791], [2.957, 2.517, 11.849], [0.558, 4.854, 9.938], [9.464, 3.571, 15.81], [6.426, 0.661, 8.919], [5.602, 0.103, 10.237], [9.934, 4.365, 10.981], [10.016, 9.482, 6.908], [9.395, 3.806, 5.844], [9.41, 2.893, 10.504], [8.63, 5.25, 10.641], [8.318, 3.722, 14.698], [0.58, 0.2, 6.725], [10.044, 2.025, 15.9], [1.262, 1.297, 7.728], [8.175, 3.65, 8.157], [7.003, 2.709, 5.918], [4.589, 2.534, 11.808], [5.135, 5.069, 10.97], [0.353, 3.848, 6.568], [1.536, 0.612, 9.157], [5.041, 6.431, 7.635], [4.589, 9.426, 12.419], [3.737, 4.37, 6.798], [5.391, 6.619, 11.366], [5.783, 1.675, 6.227], [3.136, 2.977, 6.233], [6.766, 3.124, 10.462], [4.432, 2.27, 5.5], [0.799, 7.18, 15.839], [7.929, 3.869, 6.57], [2.132, 4.932, 10.258], [1.874, 10.438, 10.541], [6.676, 9.743, 8.184], [6.801, 7.912, 6.442], [5.627, 1.62, 7.861], [6.175, 0.134, 5.785], [4.902, 7.816, 10.378], [0.434, 5.36, 7.185], [0.163, 8.031, 6.492], [10.294, 8.551, 9.678], [0.633, 9.412, 10.797], [6.364, 3.971, 13.043], [4.802, 6.822, 12.867], [0.928, 6.899, 7.398], [2.892, 5.455, 8.975], [7.207, 5.324, 6.46], [4.656, 9.383, 10.773], [6.979, 4.63, 14.387], [2.512, 3.374, 10.572], [10.434, 4.508, 12.487], [6.771, 7.801, 18.889], [1.468, 0.206, 22.351], [10.212, 8.311, 24.361], [4.935, 6.579, 18.84], [4.788, 5.752, 16.834], [3.215, 1.623, 22.834], [10.246, 6.686, 20.744], [1.678, 1.249, 18.637], [6.716, 0.253, 24.306], [10.234, 1.335, 20.676], [10.213, 6.871, 22.837], [6.348, 7.166, 16.873], [8.216, 8.857, 15.111], [10.177, 7.938, 19.152], [4.963, 7.986, 22.547], [3.235, 1.398, 20.658], [1.49, 10.506, 20.243], [4.946, 1.342, 18.686], [4.964, 9.459, 23.936], [8.475, 5.457, 22.352], [3.214, 0.253, 24.307], [8.461, 7.983, 22.55], [3.263, 2.55, 18.774], [10.141, 9.374, 20.487], [2.801, 7.951, 13.954], [6.71, 8.312, 24.364], [4.964, 2.737, 22.544], [6.716, 5.502, 24.306], [4.964, 4.208, 23.934], [1.526, 5.173, 20.244], [1.716, 4.04, 18.322], [10.217, 5.502, 24.311], [3.214, 5.504, 24.309], [3.215, 8.313, 24.362], [8.475, 0.206, 22.352], [1.466, 5.456, 22.352], [10.216, 0.251, 24.309], [1.508, 5.609, 16.844], [3.487, 2.095, 16.716], [8.465, 2.734, 22.549], [3.108, 6.614, 20.65], [6.754, 9.286, 20.291], [10.178, 4.231, 20.226], [1.464, 7.984, 22.55], [8.366, 1.241, 18.55], [3.206, 7.949, 19.077], [3.213, 6.874, 22.836], [6.712, 6.873, 22.837], [1.465, 9.458, 23.936], [2.364, 10.157, 15.694], [6.702, 6.603, 20.676], [5.992, 4.502, 15.722], [4.969, 0.21, 22.351], [10.216, 3.062, 24.358], [8.465, 9.457, 23.936], [6.713, 3.063, 24.36], [1.467, 2.734, 22.547], [1.467, 4.208, 23.936], [8.383, 10.582, 20.207], [3.217, 3.062, 24.361], [4.93, 9.126, 18.581], [5.051, 5.102, 20.216], [6.714, 1.624, 22.836], [4.695, 4.206, 18.198], [6.624, 0.937, 16.283], [8.468, 4.208, 23.936], [5.051, 10.559, 20.251], [6.721, 1.268, 20.767], [8.453, 5.293, 20.301], [10.216, 1.621, 22.834], [4.966, 5.459, 22.35], [3.282, 4.048, 20.356], [4.638, 10.413, 16.572], [8.526, 9.065, 18.444], [6.636, 2.805, 17.652], [8.677, 10.458, 16.355], [1.899, 1.927, 15.203], [8.517, 6.586, 18.793], [1.632, 5.582, 13.486], [1.433, 9.013, 18.728], [2.486, 3.11, 13.291], [6.843, 4.152, 19.871], [6.927, 7.656, 15.138], [1.294, 6.521, 18.695], [3.258, 9.386, 20.484], [10.259, 2.558, 18.659], [3.112, 5.157, 15.82], [3.27, 7.432, 17.004], [8.813, 3.904, 17.261], [5.244, 8.555, 14.817], [2.182, 8.356, 15.651], [0.372, 4.404, 15.629]]}, "run_times": ["melt and quench of 2 cells with the learned potential PET-MAD, 64 runs (164 atoms): 2,234 to 7,259 s each on 4 vCPUs (AMD EPYC, Intel Xeon).", "r²SCAN relaxation, 128 runs (164 atoms): 120 to 1,363 s each on 16 vCPUs (AMD EPYC, Intel Xeon).", "HSE06 single point, 4 runs (164 atoms): 431 to 812 s each on 16 vCPUs (AMD EPYC, Intel Xeon)."]}